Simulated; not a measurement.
{"formula": "MnSeS", "space_group": "C2/m", "property": "electric field gradients and quadrupole couplings", "method": {"name": "r²SCAN+rVV10", "program": "dft", "known_error": "In our tests on 74 crystals, none a known magnet or with a U, 83 quadrupole couplings lay typically 10% from the measured ones, but small ones can be far off, and in four salts with nearly degenerate d orbitals Fe's Mössbauer splittings were mostly 1.6 to 3 times too large."}, "notes": ["The gradients are for atoms at rest. Vzz is the tensor's principal value of largest size. A coupling is the size of eQVzz/h, for the isotope's tabulated quadrupole moment Q (Stone, IAEA, INDC(NDS)-0833, 2021). A site's number counts its element's sites in the structure's order.", "The gradients are those of the magnetic state, whose order, uneven filling of the orbitals or slight distortion can give a site a gradient or an asymmetry that the structure's symmetry forbids. Where it makes a site's atoms differ, the largest is given. An NQR line leaves out the hyperfine field of that order, which would split it.", "The remaining notes are on the crystal's structure and ground state.", "Without a U, r²SCAN+rVV10 can turn an insulating sulfide or selenide with moments into a metal, as r²SCAN did GaV₄S₈ in our tests, though most such metals had no gap in HSE06 either.", "r²SCAN+rVV10 can give a metal moments that are too large, or that the real one lacks, and can choose the wrong order.", "r²SCAN's large moments on Mn made several metals' volumes over 5% too large in our tests."], "caution": "Some of these results are doubtful; see the notes after them.", "values": {"sites": {"Mn1": {"Vzz_1e21_V_per_m2": -0.71, "asymmetry": 0.96, "Vzz_axis": "along b", "isotope": "55Mn", "quadrupole_coupling_size_MHz": 5.63, "highest_NQR_line_MHz": 1.5}, "Mn2": {"Vzz_1e21_V_per_m2": -0.83, "asymmetry": 0.54, "Vzz_axis": "towards a neighbouring S", "isotope": "55Mn", "quadrupole_coupling_size_MHz": 6.65, "highest_NQR_line_MHz": 1.9}, "Se": {"Vzz_1e21_V_per_m2": 1.97, "asymmetry": 0.81}, "S": {"Vzz_1e21_V_per_m2": -2.91, "asymmetry": 0.01, "isotope": "33S", "quadrupole_coupling_size_MHz": 4.89, "highest_NQR_line_MHz": 2.44}}}, "structure": {"cell": {"a": 11.991, "b": 3.432, "c": 5.965, "beta": 98.38}, "sites": [["Mn", "2a", 0, 0, 0], ["Mn", "2d", 0, 0.5, 0.5], ["Se", "4i", 0.1235, 0, 0.3704], ["S", "4i", 0.3943, 0, 0.138]], "relaxed_in": "r²SCAN+rVV10", "starting_structure": "a calculated one from the Alexandria database"}, "ground_state": {"method": "r²SCAN+rVV10", "program": "dft", "energy_above_hull_meV_per_atom": 10, "magnetic_order": "ferromagnetic", "kind_of_order_is_decided_in_this_method": false}, "notes_on_the_results": {"notes": ["By Löwdin's projections, Mn1's d orbitals hold 5.40 electrons, and dxy + dx²−y² − (dxz + dyz)/2 − dz² is +0.01, with z along the axis of Vzz; Mn2's d orbitals hold 5.44 electrons, and dxy + dx²−y² − (dxz + dyz)/2 − dz² is +0.05, with z along the axis of Vzz. These counts move charge from anions to cations, so they compare only between sites with like neighbours, and to about 0.03 electron. A positive imbalance makes Vzz more positive, but uneven p orbitals, which aren't counted, often outweigh it.", "At Se and S, a coarser mesh of k-points may change the gradient by up to a quarter, or by 0.04 × 10²¹ V/m² where it is small.", "Where the asymmetry is near 1, Vzz's sign and axis say little.", "The remaining notes are on the crystal's structure and ground state.", "The magnetic order is undecided, since the lowest states are too close to rank with confidence."]}, "run_times": {"this_property": ["r²SCAN+rVV10 single point with electric field gradients, 2 runs (6 atoms, spin-polarised): 61 s (1,536 k-points) and 64 s (3,430 k-points) on 16 vCPUs (AMD EPYC).", "r²SCAN+rVV10 single point (6 atoms, 960 k-points, spin-polarised): 41 s on 16 vCPUs (AMD EPYC).", "Together these used 44 vCPU-minutes."]}}